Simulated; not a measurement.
{"formula": "In2S3", "space_group": "Fddd", "property": "spin–orbit splittings at the band edges", "method": {"name": "r²SCAN with spin–orbit coupling", "program": "dft", "known_error": "In our tests on 11 semiconductors with no atom heavier than tellurium, r²SCAN's split-off energies were typically 5% under the measured ones (in Carrier and Wei, arXiv:cond-mat/0403409), while its gaps are usually too narrow, and its spin splittings have had only one test against measurement (Sakano et al., arXiv:1205.3005)."}, "notes": ["The bands, and so the gap, were made self-consistent with spin–orbit coupling, with no atom moved.", "The crystal has an inversion, which with time reversal keeps every level twofold, so no band's spins are split.", "Coordinates of k are in the reciprocal axes of the conventional cell.", "The remaining notes are on the crystal's structure and ground state.", "The gap in r²SCAN is typically 20 to 30% too narrow, by our tests."], "structure": {"origin_choice": 2, "cell": {"a": 7.536, "b": 10.772, "c": 22.737}, "sites": [["In", "16g", 0.125, 0.125, 0.0464], ["In", "16g", 0.125, 0.125, 0.3747], ["S", "16e", 0.3744, 0.125, 0.125], ["S", "32h", 0.1191, 0.3634, 0.2052]], "relaxed_in": "r²SCAN", "starting_structure": "a calculated one from the Open Quantum Materials Database"}, "values": {"r²SCAN_gap_without_the_coupling_eV": 1.35, "r²SCAN_gap_with_the_coupling_eV": 1.36, "valence_top_at": "Γ", "conduction_bottom_at": "zone-boundary point k = (0, 1, 0)", "valence_spin_splitting_meV": 0, "valence_spin_splitting_coefficient_α_eV_Å": 0, "conduction_spin_splitting_meV": 0, "conduction_spin_splitting_coefficient_α_eV_Å": 0}, "measured": ["Measured on In2S3 (β, I41/amd): band gap 2.1 eV (indirect).", "Measured on In2S3 (β, I41/amd): band gap 2.0 eV (direct).", "Measured on In2S3 (β, I41/amd): band gap 2.0 eV."], "ground_state": {"method": "r²SCAN", "program": "dft", "energy_above_hull_meV_per_atom": 34, "magnetic_order": "none"}, "notes_on_the_results": {"notes": ["Without the coupling, neither edge is a threefold level that lies clear of the other bands, so no split-off energy is given.", "The remaining notes are on the crystal's structure and ground state.", "The crystal lies 34 meV per atom above another structure of this formula, a measured one (COD 4000813) in space group I4_1/amd."]}, "run_times": {"this_property": ["r²SCAN+SOC single point with band energies (20 atoms, 25 k-points, with a search for the band edges over many further k-points): 20 s on 16 vCPUs (AMD EPYC)."]}}